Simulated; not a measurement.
{"formula": "Y2CrMnSi2C", "space_group": "Cm", "property": "plasma frequency and Fermi velocity", "method": {"name": "r²SCAN", "program": "The DFT code and BoltzTraP2 26.3.1", "known_error": "In our tests on 28 metals, its plasma frequencies missed the measured ones by 13% in the median and were mostly too high, most of all in the magnets Fe and FeSn, at 1.7 and 2.6 times the measured."}, "notes": ["BoltzTraP2 interpolated the bands from 1307 irreducible k-points. The sums over the Fermi surface are at 300 K, without spin–orbit coupling. The plasma frequency is Drude's, unscreened. All electrons are taken to have one mean free path λ, which isn't calculated. Correlations that make electrons heavier are left out.", "These are the figures of the magnetic order that is given, and can change much with that order.", "The remaining notes are on the crystal's structure and ground state.", "r²SCAN puts the magnetic metals Cr, Fe and Co too low in energy beside many of their compounds, so one that has been made can seem unstable, most of all where that element is among its competing phases.", "r²SCAN can give a metal moments that are too large, or that the real one lacks, and can choose the wrong order."], "values": {"plasma_frequency_eV": 1.78, "rms_fermi_velocity_1e5_m_per_s": 3.02, "resistivity_times_mean_free_path_1e-16_ohm_m2": 49.8, "lowest_plasma_frequency_eV": 0.75, "highest_plasma_frequency_eV": 2.84, "resistivity_times_mean_free_path_along_best_axis_1e-16_ohm_m2": 20.4, "resistivity_times_mean_free_path_along_worst_axis_1e-16_ohm_m2": 217, "spin_polarisation_of_current_percent": 1}, "structure": {"cell": {"a": 10.852, "b": 3.815, "c": 7.024, "beta": 127.37}, "sites": [["Y", "2a", 0, 0, 0], ["Y", "2a", 0.1377, 0, 0.5794], ["Cr", "2a", 0.3645, 0, 0.2056], ["Mn", "2a", 0.7724, 0, 0.3719], ["Si", "2a", 0.4295, 0, 0.6127], ["Si", "2a", 0.7056, 0, 0.9645], ["C", "2a", 0.567, 0, 0.2895]], "relaxed_in": "r²SCAN", "starting_structure": "a calculated one from the Open Quantum Materials Database"}, "ground_state": {"method": "r²SCAN", "program": "dft", "energy_above_hull_meV_per_atom": 3, "magnetic_order": "ferrimagnetic"}, "notes_on_the_results": {"notes": ["The plasma frequency is 2.84 eV along b, 0.93 at 8° from a and 0.75 at 8° from the normal to the ab plane, with a root mean square of 1.78.", "The resistivity times λ is 20.4 × 10⁻¹⁶ Ω m² along b, 150 at 18° from a and 217 at 18° from the normal to the ab plane, with a harmonic mean of 49.8.", "The mean plasma frequency is 1.26 eV for the majority spin and 1.25 eV for the minority spin, which add in squares. In these sums the two spins have 0.10 and 0.12 states per eV and atom, with root-mean-square velocities of 3.25 and 2.83 × 10⁵ m/s. With one relaxation time, the current's spin polarisation is 1%, in favour of the majority spin."]}, "run_times": {"this_property": ["r²SCAN single point with band energies, 6 runs (7 atoms, 756 k-points, spin-polarised): from 27 s (bands at 320 k-points) to 35 s (bands at 654 k-points) on 16 vCPUs (AMD EPYC), summing to 3.1 min.", "BoltzTraP2, band interpolation and Boltzmann transport, 3 runs (7 atoms, 7 bands): from 4 s (186 irreducible k-points) to 12 s (1,307 irreducible k-points) on 4 vCPUs (AMD EPYC), summing to 20 s.", "Together these used 51 vCPU-minutes."]}}